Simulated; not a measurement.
{"formula": "Na2UCl6", "space_group": "P4_2/mnm", "property": "magnetic ground state among collinear orders", "method": {"name": "r²SCAN+U (U = 1 eV on uranium)", "program": "dft", "known_error": "On oxides and halides of Ce and uranium we have tested it on only two measured magnets, which are too few to give its error."}, "notes": ["The moments are spins alone, and a site's is that within a sphere whose radius is about 0.4 of its atom's shortest bond.", "The values with spin–orbit coupling rest on a further run, with no atom moved and the spins started along c. All the others leave it out. A small change in an actinide's spin doesn't show that the coupling matters little.", "The moments on uranium are the spins alone, without the orbital moment, which opposes the spin and is usually as large or larger. The real moments on uranium, and their order, may be quite different, or they may vanish.", "This is the lowest state found from seven collinear starts.", "In our tests on UO₂, CeO₂ and CeF₃, the gap in r²SCAN+U was about 1 to 3 eV too narrow (against the measured gaps in Chen and Kaltsoyannis, J. Phys. Chem. C 126, 11426, 2022; Lukens et al., Chemical Science, 2023; and Itoh et al., Journal of Luminescence, 2009)."], "caution": "Some of these results are doubtful; see the notes after them.", "structure": {"cell": {"a": 6.48, "c": 12.299}, "sites": [["Na", "4e", 0, 0, 0.335], ["U", "2a", 0, 0, 0], ["Cl", "4f", 0.2892, 0.2892, 0], ["Cl", "8j", 0.3047, 0.3047, 0.3425]], "relaxed_in": "r²SCAN+U (U = 1 eV on uranium)", "starting_structure": "a calculated one from the Open Quantum Materials Database"}, "values": {"magnetic_order": "ferromagnetic", "kind_of_order_is_decided_in_this_method": false, "net_moment_μB_per_formula_unit": 2.0, "magnetisation_T": 0.09, "site_moments_μB": {"U": 1.89}, "with_spin_orbit": {"sizes_of_spin_moments_μB": {"U": 1.77}, "net_spin_moment_μB_per_formula_unit": 1.89}, "without_it_on_the_same_k_points": {"sizes_of_spin_moments_μB": {"U": 1.89}, "net_spin_moment_μB_per_formula_unit": 2.0}}, "ground_state": {"method": "r²SCAN+U", "program": "dft", "energy_above_hull_meV_per_atom": 0}, "notes_on_the_results": {"notes": ["The lowest orders that were compared lie within 1 meV per magnetic atom of each other, so in this method the crystal would order only below about 10 K, if at all, unless other pairs of spins couple more strongly.", "The magnetic order is undecided, since the lowest states are too close to rank with confidence. One of them has opposed spins and no net moment, and the values are for another.", "An order of the f orbitals shifts atoms by up to 0.03 Å, which is averaged out in the structure that is given.", "The electrons with a U may settle in several states, and this is the lowest that a search found in this cell. The orbitals with a U have less symmetry than the starting structure, and the atoms were free to follow. A run that starts from free atoms' orbitals, with high parallel spins, ends instead in another insulating state. That lies 2 meV per atom above the lowest state that a search of the orbitals finds, with both on a starting guess that a learned potential had relaxed and DFT hadn't."]}}